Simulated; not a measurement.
{"material": "amorphous In₉₂Mg₈ oxide", "family": "amorphous oxide semiconductors", "design": {"base": "In", "second": "Mg", "second_percent": 8, "third": null, "third_percent": 0, "fourth": null, "fourth_percent": 0}, "nominal_atomic_percent": {"In": 37.4, "Mg": 3.25, "O": 59.35}, "method": "One cell of this glass, which learned potentials quenched from the melt and DFT then relaxed. One cell's values scatter about the glass's. Springs kept the hot anions from pairing. So fast a quench leaves more disorder than a real glass has, and the composition may really crystallise or unmix. VASP then calculated the cells in r²SCAN+rVV10 at one k-point, without spin. A cell counts as relaxed if no force is over 0.15 eV/Å. A learned potential proposes how the ions follow a strain or a field, and directions in which it slides are pinned. That can leave one cell's modulus a fifth too high. The moduli are Voigt's averages, an upper bound. Neighbours are counted within 1.32 times the cation's usual distance to its three nearest anions, and their means are over the cations. The mean bond length averages each kind of bond's median. The formation energy is from the elements' crystals and molecules, whose runs had their own cutoff and k-meshes, with no correction. The electrons' responses are plain r²SCAN's. ε∞ is from our DFT code, by perturbation theory on a 3×3×3 mesh, with the cells as VASP had relaxed them. The ions' part of κ is VASP's, with Born charges from a finite field at one k-point. The spectrum is VASP's, of independent electrons on a 3×3×3 mesh, with the empty bands raised by HSE06's shift. Tauc's line is fitted where α is 30,000 to 200,000 per cm, and no gap is given where it ends well below the cells' lowest transitions. The index is at 633 nm, from our DFT code's ε∞, with that spectrum's dispersion.", "check_against_measurements": {"summary": "Against measurements on dense films and bulk glasses of oxides and oxynitrides, this method's mean error, and its root-mean-square error in a change, were: density 1% low and 5% (45 cases); Young's modulus 18% low and 21% (29 cases); index 1% high and 3% (34 cases); dielectric constant κ 3% low and 37% (76 cases); Tauc gap 13% low and 23% (31 cases, and 1 with no value). Over amorphous materials of all sorts, they were 1% high and 2% for 50 bond lengths, and 1% high and 13% for 53 coordination numbers. No formation energy or thermal conductivity was compared. Those cases had ε∞ from VASP's finite field at one k-point, so the index and κ with our DFT code's ε∞ haven't been compared with measurements.", "properties": {"density": {"bar": "met", "least_change_taken_as_resolved": "12%"}, "Young's modulus": {"bar": "missed, with an error in a change of 21% (23% among films), against a bar of 11% and 64% for predicting no change", "least_change_taken_as_resolved": "26%"}, "refractive index": {"bar": "missed, with an error in a change of 4.1% among films, against a bar of 3.5% and 19% for predicting no change", "least_change_taken_as_resolved": "7%"}, "dielectric constant κ": {"bar": "missed, with an error in a change of 37% (45% among films), against a bar of 15% and 90% for predicting no change", "least_change_taken_as_resolved": "57%"}, "mean bond length": {"bar": "missed, with an error in a change of 2.7% among films, against a bar of 2% and 22% for predicting no change", "least_change_taken_as_resolved": "4%"}, "mean coordination number": {"bar": "missed, with an error in a change of 13% (15% among films), against a bar of 10% and 69% for predicting no change", "least_change_taken_as_resolved": "17%"}}}, "atoms_in_the_cell": {"In": 38, "Mg": 3, "O": 60}, "density_g_per_cm3": 6.731, "youngs_modulus_gpa": 115.273, "mean_coordination": 5.61, "mean_bond_length_angstrom": 2.153, "formation_energy_ev_per_atom": -1.836, "static_dielectric_constant": 16.792, "refractive_index": 2.205, "bulk_modulus_gpa": 108.484, "shear_modulus_gpa": 43.568, "electronic_dielectric_constant": 4.516, "hse06_gap_between_levels_at_gamma_ev": 2.104, "failures": [], "structure_from_the_learned_potential": {"cubic_cell_side_angstrom": 11.013, "positions_angstrom": {"In": [[8.98, 3.503, 1.724], [4.727, 7.08, 4.383], [0.579, 10.537, 4.886], [6.341, 3.79, 4.145], [3.368, 1.815, 7.153], [0.339, 2.7, 5.279], [8.819, 1.063, 4.11], [10.06, 2.298, 10.054], [3.723, 10.15, 10.096], [3.29, 4.644, 5.448], [4.232, 4.444, 8.735], [1.231, 10.698, 7.899], [6.202, 9.575, 7.446], [0.661, 4.87, 7.972], [1.137, 4.195, 2.4], [0.79, 0.947, 1.925], [3.586, 7.654, 7.343], [3.585, 1.902, 3.543], [9.461, 5.361, 4.471], [7.562, 6.621, 2.118], [8.133, 9.364, 10.789], [1.886, 7.155, 9.93], [1.868, 7.348, 2.697], [6.805, 5.773, 7.158], [4.47, 4.675, 1.503], [5.165, 9.247, 2.079], [8.597, 8.66, 5.473], [0.428, 9.83, 10.762], [3.135, 1.892, 10.905], [0.913, 7.608, 5.826], [3.786, 10.061, 4.908], [6.274, 1.581, 6.373], [9.127, 7.331, 8.419], [6.582, 1.622, 9.544], [6.301, 1.075, 1.856], [10.367, 6.679, 0.553], [5.459, 7.184, 10.202], [9.103, 0.4, 7.565]], "Mg": [[9.906, 8.898, 2.766], [9.023, 3.585, 7.098], [7.718, 4.879, 10.072]], "O": [[10.503, 10.394, 1.466], [1.665, 6.757, 7.621], [4.299, 8.58, 0.325], [10.304, 3.698, 3.47], [9.294, 10.077, 4.164], [7.429, 7.638, 9.833], [10.858, 2.718, 0.895], [10.577, 10.134, 6.727], [1.897, 9.214, 9.308], [4.465, 2.736, 5.388], [8.021, 2.854, 10.538], [4.725, 0.168, 6.565], [6.921, 1.837, 4.471], [2.051, 3.442, 4.263], [5.994, 5.886, 0.801], [3.791, 3.79, 10.658], [2.478, 6.521, 4.834], [4.908, 8.538, 5.873], [7.475, 10.673, 9.128], [4.752, 8.873, 8.69], [2.646, 5.563, 1.771], [10.946, 1.18, 3.785], [7.585, 10.562, 6.287], [7.66, 4.52, 5.749], [8.838, 7.236, 3.927], [9.995, 7.382, 6.493], [0.574, 8.601, 3.937], [10.602, 3.153, 8.33], [6.851, 10.167, 1.19], [2.223, 9.302, 6.349], [4.715, 5.872, 6.582], [5.054, 0.897, 10.89], [2.611, 3.922, 7.435], [5.137, 2.528, 8.164], [7.758, 2.087, 7.814], [10.567, 0.38, 9.304], [8.645, 5.294, 8.31], [8.266, 1.625, 2.15], [3.552, 8.514, 3.298], [1.507, 1.207, 6.398], [8.837, 5.292, 0.604], [8.907, 8.037, 1.317], [0.325, 5.81, 9.86], [2.37, 0.206, 3.917], [5.204, 2.857, 2.369], [9.529, 1.89, 5.963], [9.974, 8.552, 9.86], [2.13, 0.083, 0.438], [6.078, 5.285, 9.058], [4.757, 5.104, 3.787], [7.405, 7.81, 7.033], [2.362, 2.436, 1.838], [0.096, 6.067, 2.49], [1.124, 7.958, 0.714], [10.714, 4.603, 6.063], [6.23, 7.829, 3.163], [2.825, 0.816, 8.965], [3.686, 6.46, 9.301], [4.93, 0.087, 3.16], [7.8, 4.733, 3.022]]}}, "structure_relaxed_by_dft": {"cubic_cell_side_angstrom": 11.001, "positions_angstrom": {"In": [[8.961, 3.5, 1.717], [4.721, 7.076, 4.389], [0.571, 10.522, 4.881], [6.329, 3.789, 4.139], [3.367, 1.817, 7.149], [0.341, 2.695, 5.273], [8.811, 1.068, 4.086], [10.056, 2.274, 10.049], [3.726, 10.138, 10.091], [3.276, 4.638, 5.445], [4.237, 4.448, 8.719], [1.236, 10.679, 7.889], [6.194, 9.57, 7.439], [0.649, 4.862, 7.97], [1.117, 4.18, 2.381], [0.809, 0.929, 1.935], [3.573, 7.655, 7.345], [3.58, 1.903, 3.54], [9.46, 5.363, 4.459], [7.542, 6.624, 2.12], [8.144, 9.366, 10.785], [1.89, 7.137, 9.93], [1.863, 7.331, 2.699], [6.798, 5.764, 7.147], [4.453, 4.674, 1.505], [5.161, 9.226, 2.083], [8.567, 8.651, 5.45], [0.44, 9.811, 10.749], [3.122, 1.901, 10.886], [0.902, 7.598, 5.822], [3.779, 10.059, 4.9], [6.28, 1.586, 6.365], [9.114, 7.332, 8.403], [6.575, 1.614, 9.532], [6.282, 1.074, 1.846], [10.349, 6.665, 0.553], [5.463, 7.179, 10.191], [9.099, 0.405, 7.546]], "Mg": [[9.898, 8.891, 2.755], [9.017, 3.579, 7.085], [7.743, 4.834, 10.031]], "O": [[10.472, 10.387, 1.451], [1.651, 6.743, 7.62], [4.288, 8.565, 0.332], [10.275, 3.678, 3.467], [9.287, 10.068, 4.157], [7.422, 7.664, 9.806], [10.863, 2.718, 0.895], [10.564, 10.107, 6.728], [1.91, 9.191, 9.29], [4.465, 2.744, 5.381], [8.015, 2.838, 10.531], [4.719, 0.171, 6.558], [6.918, 1.837, 4.46], [2.046, 3.441, 4.248], [5.956, 5.922, 0.833], [3.795, 3.793, 10.64], [2.467, 6.514, 4.837], [4.899, 8.533, 5.878], [7.477, 10.661, 9.113], [4.75, 8.869, 8.687], [2.626, 5.557, 1.764], [10.933, 1.18, 3.777], [7.575, 10.554, 6.271], [7.648, 4.505, 5.742], [8.829, 7.231, 3.913], [9.969, 7.368, 6.469], [0.573, 8.59, 3.929], [10.588, 3.135, 8.324], [6.839, 10.152, 1.186], [2.219, 9.293, 6.34], [4.705, 5.859, 6.586], [5.047, 0.909, 10.881], [2.601, 3.914, 7.432], [5.138, 2.528, 8.158], [7.758, 2.094, 7.815], [10.56, 0.363, 9.296], [8.66, 5.291, 8.286], [8.247, 1.62, 2.129], [3.546, 8.504, 3.296], [1.508, 1.203, 6.385], [8.816, 5.28, 0.59], [8.895, 8.027, 1.313], [0.339, 5.775, 9.873], [2.355, 0.206, 3.886], [5.2, 2.859, 2.365], [9.519, 1.878, 5.954], [9.979, 8.529, 9.852], [2.133, 0.074, 0.44], [6.091, 5.278, 9.059], [4.742, 5.105, 3.781], [7.387, 7.802, 7.018], [2.371, 2.44, 1.828], [0.078, 6.055, 2.504], [1.122, 7.95, 0.722], [10.7, 4.598, 6.059], [6.241, 7.843, 3.203], [2.82, 0.82, 8.956], [3.69, 6.454, 9.29], [4.925, 0.085, 3.166], [7.781, 4.731, 3.014]]}}, "run_times": ["r²SCAN response to a field in our DFT code, 4 runs (101 to 103 atoms): 27 to 33 s each on one H100."]}